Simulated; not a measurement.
{"formula": "AcGaTiO5", "space_group": "C2/c", "property": "refractive index and optical absorption", "method": {"name": "r²SCAN by independent particles, moved to HSE06's gap, without excitons, local fields, phonons or spin–orbit coupling", "program": "dft", "known_error": "In our tests on 54 crystals with direct gaps over 1.2 eV, it missed the refractive index measured below the gap by 3% on average, while Abbe numbers were about a quarter too high, and absorption near the edge was often only half the measured."}, "notes": ["The onsets share the error of HSE06's gap. In our tests on 35 oxides of early transition metals to which it gave over 4 eV, HSE06's gap was always wider than the measured one, mostly an edge of absorption, by 1.0 eV on average.", "The remaining notes are on the crystal's structure and ground state.", "In a wide-gap oxide of Ti, V, Nb, Ta, Mo or W, the gap in r²SCAN is typically 0 to 15% below the measured edge of absorption, by our tests."], "structure": {"cell": {"a": 6.771, "b": 9.26, "c": 7.251, "beta": 111.33}, "sites": [["Ga", "4e", 0, 0.3129, 0.25], ["Ac", "4e", 0, 0.6678, 0.25], ["Ti", "4a", 0, 0, 0], ["O", "4e", 0, 0.9402, 0.25], ["O", "8f", 0.1, 0.1999, 0.0948], ["O", "8f", 0.1956, 0.4367, 0.4243]], "relaxed_in": "r²SCAN", "starting_structure": "a calculated one from the Alexandria database"}, "values": {"refractive_index_at_long_wavelengths": 2.06, "electronic_permittivity": 4.23, "refractive_index_at_589_nm": 2.11, "refractive_index_at_589_nm_by_polarisation": {"nearly perpendicular to the bc plane": 2.08, "along b": 2.08, "at 9° from c": 2.17}, "birefringence_at_long_wavelengths": 0.08, "birefringence_at_589_nm": 0.093, "abbe_number": 27, "onset_of_direct_absorption_at_1_per_μm_eV": 4.66, "onset_above_band_gap_eV": 0.18, "onset_of_direct_absorption_at_10_per_μm_eV": 4.91, "direct_absorption_at_589_nm_per_μm": 0, "efficiency_of_an_ideal_solar_cell_0.5_μm_thick_by_direct_absorption_percent": 0.0}, "ground_state": {"method": "r²SCAN", "program": "dft", "energy_above_hull_meV_per_atom": 31, "magnetic_order": "none"}, "notes_on_the_results": {"notes": ["Every transition is moved up by 1.20 eV, which makes the least direct gap 4.54 eV, as in HSE06. The band gap in HSE06 is 4.48 eV, and without phonons nothing is absorbed between the two.", "The transition across r²SCAN's least direct gap, at Γ, is forbidden or nearly so: its Kane energy 2|p|²/m is under 0.01 eV. The first transition at that point whose mean Kane energy is 1 eV or more lies 1.01 eV higher.", "Some polarisation reaches 1 per μm at 4.59 eV, and at 4.71 eV all of them do, a spread of 0.11 eV. The first polarisation lies nearly perpendicular to the ab plane and the last along b, 90° apart.", "Up to 12 eV, the mean ε₂, smoothed by 0.1 eV, has peaks of 5.7 at 5.3 eV, 4.0 at 8.1 eV and 3.8 at 10.1 eV."]}, "run_times": {"this_property": ["HSE06 single point with band energies (16 atoms, 24 k-points, bands at 3 k-points): 27 s on 16 vCPUs (Intel Xeon).", "r²SCAN single point with independent-particle optics, 2 runs (16 atoms, 84 k-points): 57 s (1 k-point for the optics, 60 empty bands) and 14 min (81 empty bands, k·p interpolation between the k-points) on 4 vCPUs (Intel Xeon).", "Together these used 66 vCPU-minutes."]}}